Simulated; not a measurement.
{"property": "capture of carriers at a defect's level", "host": "α-quartz SiO₂", "formula": "SiO2", "space_group": "P3_221", "defect": "Cu on a site of Si", "symbol": "Cu_Si", "level": "(0/-1)", "series": ["Capture at the levels of Cu_Si in α-quartz SiO₂", "Capture at the (0/-1) level of Cu_Si in α-quartz SiO₂, alone and with a neighbouring defect", "Capture at the (0/-1) level of defects on a site of Si in α-quartz SiO₂", "Capture at the (0/-1) level of Cu on a cation's site, in several hosts"], "method": "Every value is calculated by DFT, and not measured, in our plane-wave PAW DFT code. Each is under its method's name: the screened hybrid HSE06; DD-r²SCAN, which is r²SCAN with a share of 1/ε∞ = 0.417 of unscreened exact exchange; the middle-range hybrid HISS; or plain r²SCAN, whose gap is too narrow. The cell has 144 sites, on r²SCAN's lattice, with one mean-value k-point and smooth cutoffs centred on 510 eV (HSE06 and HISS) and 540 eV (DD-r²SCAN and r²SCAN). Each charge's start came from a search of many sites, shapes and spins in r²SCAN and HSE06. HSE06 relaxed those starts. To find two states that a downhill path joins, one charge's structure is then given the other charge and relaxed. Each method relaxed both states at those spins, and followed each along the line through the minima, with closed shells kept unpolarised. Lower electronic states were searched for at both minima's structures, and not at the other points. The points take a looser SCF tolerance than the default, which moved a test's energy by under 0.2 meV. Where the carrier leaves its orbital on the defect, the difference of the two curves is extended as a straight line. Levels have Kumagai and Oba's correction (Phys. Rev. B 89, 195205), and count from that method's own band edges. The ions beyond the cell are added, as a second vibration that a point charge displaces, to the relaxation energies, Huang–Rhys factors, light, barriers and cross-sections. Cross-sections follow Alkauskas, Yan and Van de Walle (Phys. Rev. B 90, 075202), on each method's anharmonic curves. All take HSE06's electron–phonon coupling with the bands within 26 meV of the edge, uncorrected for the cell's charge, and a point charge's Sommerfeld factor at HSE06's harmonic mean mass. That analysis is by our own code. There is no spin–orbit coupling, dispersion term, vibrational entropy or narrowing of the gap by vibrations.", "lab_check": {"result": "This kind missed most of the marks that were set before it was compared with measurements. Only its levels passed. The figures are HSE06's, mostly for Si, Ge and GaN, and no gate oxide or silicon nitride was checked.", "levels": "Passed in HSE06 and DD-r²SCAN, and missed in the other two. 55 of 57 were found, and missed by 0.13 eV on average (10% of the gap), and by up to 0.67. DD-r²SCAN's missed by 0.13, HISS's by 0.18 and r²SCAN's by 0.28. Differences within a host missed by 0.14 eV, which is 90% of their mean size, though those over 0.2 eV had the right sign in 93% of pairs. The only three in oxides (Ga₂O₃ and ZnO) were all about 0.4 eV too shallow (34 to 71% of their depth). HSE06's gaps of GaN and AlN are 8% too narrow, and the other hybrids' 5 to 16% too wide. Oxides' gaps may be further off.", "relaxation_energies": "Missed. 20 were too large by 0.17 eV on average (53% of the measured mean), as an offset and not a factor, and the other hybrids' were larger still. In GaN about 0.07 eV of that comes from how the measured ones are defined. Changes within a host were good to 28%, and those over 0.1 eV had the right sign in 96% of pairs. Ten phonon energies were 37% too low, largely as they leave out the ions beyond the cell.", "light": "Missed. All 16 energies were too low, by 0.45 eV on average (17%; DD-r²SCAN's missed by 12% and HISS's by 11%) and by up to 1.3 in ZnO, though changes over 0.2 eV within a host all had the right sign. Ten widths in GaN were within 11% on average, but their order was unreliable.", "cross_sections": "Missed badly. 30 of 44 got a value. The 16 that release under three times their relaxation energy were off by a median factor of 10, and by up to 10⁵. The other 14 were off by a median factor of about 6,000, and by up to 10¹⁰ or more, nearly all too low, as were all 7 at attractive centres.", "barriers": "Missed. The cross-sections' own had a value for only 11, which missed by 0.02 eV on average, or as much as their size. Of the 16 classical barriers on the curves, 8 were under 0.1 eV, and the rest were 0.12 to 2.3 eV. So a high barrier or a small cross-section here doesn't show that the real capture is slow."}, "known_error": "A random sample, of 69 levels of 25 defects, was repeated in HSE06 in a cell about twice as large, at one k-point. In gaps over 2 eV the levels moved by 0.3% of the gap on average, the relaxation energies by 1.5% of their mean and the barriers by 5% of theirs. In narrower gaps those were 1.3%, 7% and 27%, the last mostly in a few cases. Cross-sections typically moved under twofold, but at worst by over 10⁵ (in Ge). By the later, fuller set of those repeats, about one in nine distances between the minima, and one in seven Huang–Rhys factors, moved by 10% or more. Searching 26 crossings in all coordinates changed their barriers by about 20% of their mean, and lowered 5 by over 0.1 eV. In a small cell, VASP's HSE06 repeated 172 sums of the two relaxation energies to 0.3% of their mean in the wider gaps, and to 0.5% in the narrower. In one more it ended in another electronic state, and was 55% higher. A barrier that rests on an extended curve is rough. Searching 47 defects again, with three times the random moves, found a state that was over 0.1 eV lower at 5 of their 154 stable charges (3%), all in oxides.", "definitions": "Q is the mass-weighted distance along the straight line from the higher charge's minimum (x = 0) to the lower's (x = 1). A charge's relaxation energy is its energy at the other's structure above its own minimum. Its phonon energy is from the cell's curvature along Q about that minimum, and its Huang–Rhys factor counts the phonons in its relaxation. A barrier on the curves is the least classical energy at which the two states meet, with the carrier at its band's edge. Tunnelling or a crossing off the line can make a real activation energy far lower, and a repulsive centre's field adds to it. Marcus's is (released − λ)²/4λ, for the mean relaxation energy λ, where the two are within twofold. A capture is inverted if it releases more than the final charge's relaxation energy. Light's energies are vertical ones, between the level and that band's edge. They're given where they lie in the gap and both charges keep the carrier on the defect, and don't show that it glows. A width is at half height, for a Gaussian. It takes one vibration along the line for all those in the cell, and so is narrower than they would give wherever soft and stiff ones both take part. A cross-section is for direct capture by many phonons alone, into one final structure, and is the coefficient over √(3kT/m), with the density-of-states mass. It leaves out capture through excited or hydrogen-like states, other vibrations, Auger capture and light, so a real one can be far larger. The carrier is taken to be in its band, though many oxides trap holes by themselves. A host's atom between the sites, with an empty site beside it, has sometimes just swung aside by about 1 Å, with its bonds whole. A small v is a vacancy.", "notes_with_values_in_HSE06_unless_they_name_another_method": ["Some of these results are doubtful; see the notes after them."], "band_gap_eV": {"HSE06": 7.82, "DD-r²SCAN": 10.58, "HISS": 8.97, "r²SCAN": 6.61}, "level_above_valence_band_eV": {"HSE06": 1.96, "DD-r²SCAN": 3.39, "HISS": 2.26, "r²SCAN": 1.64}, "distance_between_the_minima_u½Å": {"HSE06": 2.97, "DD-r²SCAN": 3.0, "HISS": 3.07, "r²SCAN": 2.88}, "longest_move_of_an_atom_Å": {"HSE06": 0.22, "DD-r²SCAN": 0.28, "HISS": 0.23, "r²SCAN": 0.21}, "part_of_each_relaxation_energy_from_ions_beyond_the_cell_eV": 0.33, "states": [{"charge": 0, "net_spin_μB": 3, "structure_in_HSE06": "One Cu lies on a 4-fold site of Si, with 4 O at 1.78 to 1.79 Å.", "relaxation_energy_eV": {"HSE06": 0.89, "DD-r²SCAN": 1.43, "HISS": 0.97, "r²SCAN": 0.8}, "phonon_energy_meV": {"HSE06": 23, "DD-r²SCAN": 32, "HISS": 24, "r²SCAN": 22}, "Huang_Rhys_factor": {"HSE06": 27.0, "DD-r²SCAN": 37.0, "HISS": 29.0, "r²SCAN": 24.0}}, {"charge": -1, "net_spin_μB": 2, "structure_in_HSE06": "One Cu lies on a 4-fold site of Si, with 4 O at 1.81 to 1.82 Å.", "relaxation_energy_eV": {"HSE06": 0.97, "DD-r²SCAN": 1.78, "HISS": 1.04, "r²SCAN": 0.9}, "phonon_energy_meV": {"HSE06": 26, "DD-r²SCAN": 41, "HISS": 26, "r²SCAN": 25}, "Huang_Rhys_factor": {"HSE06": 28.0, "DD-r²SCAN": 38.0, "HISS": 30.0, "r²SCAN": 26.0}}], "electron_capture": {"reaction": "Cu_Si(0) + e⁻ → Cu_Si(-1)", "centre": "neutral", "energy_released_eV": {"HSE06": 5.86, "DD-r²SCAN": 7.19, "HISS": 6.71, "r²SCAN": 4.97}, "barrier_rests_on_an_extended_curve_in": "HSE06, DD-r²SCAN, HISS and r²SCAN", "barrier_on_the_curves_eV": {"HSE06": "over 2.5", "DD-r²SCAN": "over 2.5", "HISS": "over 2.5", "r²SCAN": "over 2.5"}, "Marcus's_barrier_eV": {"HSE06": "over 2.5", "DD-r²SCAN": "over 2.5", "HISS": "over 2.5", "r²SCAN": "over 2.5"}, "emitted_light_eV": {"HSE06": 4.89, "DD-r²SCAN": 5.41, "HISS": 5.68, "r²SCAN": 4.07}, "its_width_at_0_K_eV": {"HSE06": 0.56, "HISS": 0.57, "r²SCAN": 0.55}, "absorbed_light_that_frees_the_carrier_eV": {"HSE06": 6.75, "DD-r²SCAN": 8.62, "HISS": 7.68, "r²SCAN": 5.77}, "doubts_on_the_cross_section": "In HSE06 the capture releases over three times its relaxation energy, where one vibration gives far too little, and other routes usually take over. The coupling along the line is very weak, as it is where symmetry forbids it, so other vibrations, or a band just past the edge, may carry the capture.", "direct_multiphonon_cross_section_at_300_K_cm²": {"HSE06": "under 1e-24", "DD-r²SCAN": "under 1e-24", "HISS": "under 1e-24", "r²SCAN": "under 1e-24"}, "in_HSE06": {"coupling_eV_per_u½Å": 0.0001, "coupling_taken_at": "Cu_Si(-1)", "Sommerfeld_factor_at_300_K": 1.0}}, "hole_capture": {"reaction": "Cu_Si(-1) + h⁺ → Cu_Si(0)", "centre": "attractive", "energy_released_eV": {"HSE06": 1.96, "DD-r²SCAN": 3.39, "HISS": 2.26, "r²SCAN": 1.64}, "barrier_rests_on_an_extended_curve_in": "HSE06, DD-r²SCAN and HISS", "Marcus's_barrier_eV": {"HSE06": 0.29, "DD-r²SCAN": 0.5, "HISS": 0.39, "r²SCAN": 0.18}, "emitted_light_eV": {"HSE06": 1.07, "DD-r²SCAN": 1.96, "HISS": 1.29, "r²SCAN": 0.84}, "its_width_at_0_K_eV": {"HSE06": 0.54, "DD-r²SCAN": 0.61, "HISS": 0.55, "r²SCAN": 0.52}, "absorbed_light_that_frees_the_carrier_eV": {"HSE06": 2.94, "DD-r²SCAN": 5.17, "HISS": 3.3, "r²SCAN": 2.54}, "doubts_on_the_cross_section": "With the coupling at Cu_Si(-1) instead, HSE06 gives 2.1e-17 cm². A value over 1.0e-14 cm² passes what s-wave scattering allows at 300 K, so it only shows that the capture is very fast.", "direct_multiphonon_cross_section_at_300_K_cm²": {"HSE06": 1.6e-14, "DD-r²SCAN": 2.2e-18, "HISS": 2.2e-15, "r²SCAN": 1e-13}, "its_range_among_the_hybrids_in_decades": 3.9, "in_HSE06": {"coupling_eV_per_u½Å": 0.059, "coupling_taken_at": "Cu_Si(0)", "Sommerfeld_factor_at_300_K": 63.0, "coefficient_at_300_K_cm³_per_s": 9.1e-08, "cross_section_cm²": {"150 K": 1.8e-14, "450 K": 2e-14}, "its_activation_energy_near_300_K_eV": 0.01}}, "agreement_between_methods": {"the_level_lies": {"in the gap's lower half": "HSE06, DD-r²SCAN, HISS and r²SCAN"}, "the_lower_barrier_on_the_curves_is": {"the hole's": "HSE06, DD-r²SCAN, HISS and r²SCAN"}, "the_electron's_capture_is": {"inverted": "HSE06, DD-r²SCAN, HISS and r²SCAN"}, "the_hole's_capture_is": {"inverted": "HSE06, DD-r²SCAN, HISS and r²SCAN"}, "range_of_λ_among_the_hybrids_as_percent_of_its_mean": 57}, "atoms_in_HSE06": {"orbital_that_takes_the_carrier": "By Löwdin's projections at x = 0.5 and one k-point, which can make like atoms differ, it has 38% on Cu1 (mostly d), 22% on O4 (mostly p) and 22% on O3 (mostly p), and 0% on the half of the atoms that is furthest from the defect.", "bonds_and_near_distances_that_change_most_Å_from_0_to_-1": ["O3–O4 2.86 → 3.23", "Si4–O4 1.629 → 1.576", "Si3–O3 1.629 → 1.576", "O1–Cu1 1.777 → 1.820", "O2–Cu1 1.777 → 1.820", "O1–Si2 1.626 → 1.589", "Si1–O2 1.626 → 1.589"], "columns": "atom | place at x = 0, in Å from the defect's middle | move to x = 1, in Å | moments at x = 0 and 1, in μB | Bader charges likewise", "nearest_atoms": ["Cu1 | 0.00 0.00 0.00 | 0.07 -0.12 0.00 | 1.21 1.16 | 1.58 1.58", "O1 | -0.06 1.16 1.34 | 0.02 -0.07 0.01 | 0.38 0.22 | -1.25 -1.39", "O2 | -0.97 0.64 -1.34 | 0.05 -0.06 -0.01 | 0.38 0.22 | -1.25 -1.39", "O3 | 1.69 -0.26 -0.51 | 0.12 0.19 0.01 | 0.39 0.15 | -1.24 -1.46", "O4 | -0.62 -1.60 0.51 | -0.22 -0.01 -0.01 | 0.39 0.15 | -1.24 -1.46", "Si1 | -2.48 0.29 -1.85 | 0.07 0.01 0.03 | 0.02 0.02 | 3.34 3.33", "Si2 | 0.99 2.29 1.85 | -0.04 -0.06 -0.03 | 0.02 0.02 | 3.34 3.33", "Si3 | 2.53 0.28 -1.80 | 0.08 0.07 0.00 | 0.02 0.01 | 3.33 3.33", "Si4 | -1.51 -2.05 1.80 | -0.10 -0.04 0.00 | 0.02 0.01 | 3.33 3.33", "O5 | -2.47 -3.20 1.22 | -0.10 -0.11 0.12 | 0.03 0.00 | -1.66 -1.67"]}, "curves_in_HSE06": {"columns": "x | Q in u½Å | the cell's energy in eV above its own minimum, of Cu_Si(0) | of Cu_Si(-1). Brackets mark a point that the curve leaves out, as one charge's electrons are changing their state there or before it, and a dash one that wasn't obtained.", "points": ["-1.96 | -5.83 | 2.615 | –", "-1.48 | -4.39 | 1.421 | –", "-1.00 | -2.96 | 0.617 | –", "-0.49 | -1.47 | 0.146 | (1.299)", "0.00 | 0.00 | 0.000 | 0.639", "0.25 | 0.74 | 0.036 | 0.366", "0.50 | 1.49 | 0.142 | 0.166", "0.75 | 2.23 | 0.318 | 0.042", "1.00 | 2.97 | 0.562 | 0.000", "1.46 | 4.33 | 1.165 | 0.150", "1.91 | 5.67 | (1.885) | 0.611", "2.36 | 7.02 | – | 1.406", "2.83 | 8.43 | – | 2.599"]}, "host_crystal": {"primitive_cell_Å": ["4.9192 0.0000 0.0000", "-2.4596 4.2602 0.0000", "0.0000 0.0000 5.4160"], "supercell_matrix": [[-2, 1, 0], [-2, -3, 0], [2, 1, 2]], "nearest_image_Å": 13, "means_over_directions_in_r²SCAN": {"optical_permittivity": 2.4, "static_permittivity": 4.5, "mean_longitudinal_optical_phonon_meV": 124}, "masses_of_one_band_and_valley_in_HSE06": {"electron": {"density_of_states": 0.49, "harmonic_mean": 0.49}, "hole": {"density_of_states": 4.2, "harmonic_mean": 3.0}}}, "notes_on_the_results": {"notes_with_values_in_HSE06_unless_they_name_another_method": ["In DD-r²SCAN the curves leave out one or more points at or between the minima, from where the energy or slope breaks from their trend, so barriers beyond that are less sure.", "In DD-r²SCAN a second electron changes its orbital between the two states, so a real capture probably passes through an excited state.", "A level that involves a strongly relaxed state can depend on the cell. "]}, "run_times": ["HSE06 relaxation and search for lower electronic states in our DFT code, 3 runs (144 atoms): 33 to 50 s each on one H100.", "HSE06 in our DFT code: both charges' relaxations, the points of both curves, and the searches for lower electronic states (144 atoms): 205 s on one H100.", "HSE06 relaxation of the perfect supercell, and band edges in the primitive cell, in our DFT code (144 atoms): 15 s on one H200.", "HSE06 electron–phonon couplings with the band edges in our DFT code (144 atoms): 148 s on one H100.", "DD-r²SCAN in our DFT code: both charges' relaxations, the points of both curves, and the searches for lower electronic states (144 atoms): 509 s on one H100.", "DD-r²SCAN relaxation of the perfect supercell, and band edges in the primitive cell, in our DFT code (144 atoms): 14 s on one H200.", "HISS in our DFT code: both charges' relaxations, the points of both curves, and the searches for lower electronic states (144 atoms): 332 s on one H100.", "HISS relaxation of the perfect supercell, and band edges in the primitive cell, in our DFT code (144 atoms): 24 s on one H200.", "r²SCAN in our DFT code: both charges' relaxations, the points of both curves, and the searches for lower electronic states (144 atoms): 1,069 s on 32 vCPUs (AMD EPYC 9755).", "r²SCAN relaxation of the perfect supercell, and band edges in the primitive cell, in our DFT code (144 atoms): 10 s on 32 vCPUs (AMD EPYC)."]}